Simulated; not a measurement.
{"formula": "SmZnPO", "space_group": "R-3m", "property": "effective masses", "method": {"name": "r²SCAN without spin–orbit coupling or phonons, as the bare bands' conductivity masses, averaged over each edge's carriers at 300 K", "program": "Our DFT code and BoltzTraP2 26.3.1", "known_error": "We have no test with 4f electrons in the core, and in our tests against HSE06 with spin–orbit coupling, r²SCAN's mean masses were 8% off for the electrons of 12 semiconductors and 13% off for the holes of nine, which were mostly too light."}, "notes": ["A carrier's mass is the harmonic mean over directions.", "The distance to the next band is the least at one k-point, among the states within 0.1 eV of the edge.", "Real 4f levels, which are left out, can lie within the gap, and then take the place of a band edge.", "Coordinates of k are in the reciprocal axes of the conventional cell.", "The remaining notes are on the crystal's structure and ground state.", "Sm is calculated as trivalent, with its 4f electrons held in the core, so their moment and levels are left out. Its PAW file is pslibrary's, regenerated with an added f projector that was set by agreement with VASP.", "The gap in r²SCAN is typically 20 to 30% too narrow, by our tests."], "caution": "Some of these results are doubtful; see the notes after them.", "structure": {"cell": {"a": 3.936, "c": 30.774}, "sites": [["Sm", "6c", 0, 0, 0.1192], ["Zn", "6c", 0, 0, 0.3038], ["P", "6c", 0, 0, 0.3863], ["O", "6c", 0, 0, 0.1947]], "relaxed_in": "r²SCAN", "starting_structure": "a calculated one from the Materials Project"}, "values": {"electron_mass_mₑ": 0.84, "electron_masses_by_direction_mₑ": {"in the ab plane": 0.68, "along c": 1.6}, "electron_density_of_states_mass_mₑ": 2.7, "effective_density_of_conduction_states_at_300_K_per_cm3": 1.1e+20, "conduction_bottom_at": "near k = (0.31, 0.31, 0.03)", "distance_to_the_next_conduction_band_eV": 0.88, "hole_mass_mₑ": 0.48, "hole_masses_by_direction_mₑ": {"in the ab plane": 0.34, "along c": 4.1}, "hole_density_of_states_mass_mₑ": 1.3, "effective_density_of_valence_states_at_300_K_per_cm3": 3.6e+19, "valence_top_at": "zone-boundary point k = (0, 0, 1.5)", "distance_to_the_next_valence_band_eV": 0.0}, "ground_state": {"method": "r²SCAN", "program": "our DFT code", "energy_above_hull_meV_per_atom": 0, "magnetic_order_without_4f_moments": "none"}, "notes_on_the_results": {"notes": ["Two bands meet at the valence top.", "HSE06 puts the conduction bottom at zone-boundary point k = (0, 0.5, 1), so the electrons' masses may differ from these.", "The remaining notes are on the crystal's structure and ground state.", "Learned potentials relaxed some other structures of this formula and put them higher, and DFT didn't calculate them, so one may still be lower."]}, "run_times": {"this_property": ["Our DFT code, r²SCAN single point with band energies, 3 runs (8 atoms, 100 k-points): from 5 s (bands at 49 k-points) to 11 s (bands at 184 k-points) on 4 vCPUs (AMD EPYC), summing to 21 s.", "Our DFT code, r²SCAN single point with band energies, 4 runs (8 atoms, 100 k-points): from 7 s (bands at 244 k-points) to 9 s (bands at 320 k-points) on 16 vCPUs (AMD EPYC), summing to 33 s.", "BoltzTraP2, band interpolation and Boltzmann transport (8 atoms, 4 bands, 686 irreducible k-points): 41 s on 4 vCPUs (Intel Xeon).", "Together these used 13 vCPU-minutes."]}}